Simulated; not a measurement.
{"formula": "CuZnF5", "space_group": "P2_1/c", "property": "refractive index and optical absorption", "method": {"name": "r²SCAN by independent particles, moved to HSE06's gap, without excitons, local fields, phonons or spin–orbit coupling", "program": "dft", "known_error": "We have no test on magnets, and in our tests on 54 other crystals with direct gaps over 1.2 eV, it missed the refractive index measured below the gap by 3% on average."}, "notes": ["The onsets share the error of HSE06's gap. In our tests on 44 magnetic insulators of 3d metals, HSE06 missed the measured gap, mostly an edge of absorption, by 0.7 eV on average, and was usually too wide.", "Coordinates of k are in the reciprocal axes of the conventional cell.", "The remaining notes are on the crystal's structure and ground state.", "r²SCAN can choose the wrong magnetic order, or give one to a crystal that really has none."], "caution": "Some of these results are doubtful; see the notes after them.", "structure": {"cell": {"a": 5.01, "b": 9.583, "c": 7.162, "beta": 110.31}, "sites": [["Cu", "4e", 0.089, 0.2446, 0.4035], ["Zn", "4e", 0.4827, 0.0088, 0.7409], ["F", "4e", 0.1327, 0.5873, 0.2008], ["F", "4e", 0.1133, 0.1935, 0.6612], ["F", "4e", 0.2391, 0.6491, 0.6446], ["F", "4e", 0.3327, 0.1044, 0.01], ["F", "4e", 0.4032, 0.1187, 0.4522]], "relaxed_in": "r²SCAN", "starting_structure": "a calculated one from the Materials Project"}, "values": {"refractive_index_at_long_wavelengths": 1.8, "electronic_permittivity": 3.25, "refractive_index_at_589_nm": 1.9, "refractive_index_at_589_nm_by_polarisation": {"at 22° from a": 1.86, "at 42° from c": 1.91, "along b": 1.92}, "birefringence_at_long_wavelengths": 0.045, "birefringence_at_589_nm": 0.057, "abbe_number": 10, "onset_of_direct_absorption_at_1_per_μm_eV": 3.52, "onset_above_band_gap_eV": 0.1, "onset_of_direct_absorption_at_10_per_μm_eV": 3.66, "direct_absorption_at_589_nm_per_μm": 0, "efficiency_of_an_ideal_solar_cell_0.5_μm_thick_by_direct_absorption_percent": 1.2}, "ground_state": {"method": "r²SCAN", "program": "dft", "energy_above_hull_meV_per_atom": 42, "magnetic_order": "antiferromagnetic"}, "notes_on_the_results": {"notes": ["Every transition is moved up by 1.99 eV, which makes the least direct gap 3.45 eV, as in HSE06. The band gap in HSE06 is 3.43 eV, and without phonons nothing is absorbed between the two.", "The transition across r²SCAN's least direct gap, at the zone-boundary point k = (0, 0, 0.5), is forbidden or nearly so: its Kane energy 2|p|²/m is under 0.01 eV. No transition at that point up to 3.0 eV higher has a mean Kane energy of 1 eV.", "The polarisations' onsets lie close together: their spread, from where one reaches 1 per μm to where all do, is 0.08 eV.", "Up to 10 eV, the mean ε₂, smoothed by 0.1 eV, has peaks of 5.9 at 4.0 eV and 0.64 at 7.6 eV.", "The shift exceeds the gap that it corrects, so the strength of the absorption near the edge is uncertain. Where that absorption is strong, the index is uncertain too, even at long wavelengths. In a magnet one shift for all transitions is crude, and those within an ion's own shell, which colour many such crystals, are missing.", "The remaining notes are on the crystal's structure and ground state.", "Without a U, the gap in r²SCAN of a compound with moments on an open d shell can be several times too narrow."]}, "run_times": {"this_property": ["HSE06 single point with band energies (28 atoms, 24 k-points, bands at 7 k-points, spin-polarised): 78 s on 16 vCPUs (AMD EPYC).", "r²SCAN single point with independent-particle optics (28 atoms, 144 k-points, 36-point k-mesh for the optics, 207 bands, k·p interpolation between the k-points, spin-polarised): 2.0 min on 16 vCPUs (AMD EPYC).", "r²SCAN single point with independent-particle optics (28 atoms, 144 k-points, 1 k-point for the optics, 35 empty bands, spin-polarised): 2.2 min on 16 vCPUs (AMD EPYC).", "Together these used 88 vCPU-minutes."]}}